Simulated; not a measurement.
{"formula": "SrAuSi3", "space_group": "I4mm", "property": "sound speeds, the Debye temperature, and rough estimates of the thermal conductivity", "method": {"name": "Christoffel's equation for sound, starting from the crystal as relaxed in r²SCAN+D3", "program": "dft", "run_in": "r²SCAN+D3", "by_quantity": ["Debye temperature, longitudinal speed of sound, transverse speed of sound: r²SCAN+D3, from the elastic constants"], "in_general": "The elastic constants, from strained cells in the ground state's own method, give the speeds and the Debye temperature. Cahill's model gives the conductivity of a glass, and Slack's formula a rough one for the crystal, with no scattering calculated and the anharmonicity guessed from Poisson's ratio. In our test on 51 measured crystals, with r²SCAN's elastic constants, Slack's was typically off by a factor of 2.6, either way. The ground state's own program gives the stresses. Our own scripts fit the elastic constants to them, and apply the published formulas."}, "structure": {"cell": {"a": 4.392, "c": 9.88}, "sites": [["Sr", "2a", 0, 0, 0], ["Au", "2a", 0, 0, 0.3663], ["Si", "2a", 0, 0, 0.6193], ["Si", "4b", 0, 0.5, 0.2429]], "relaxed_in": "r²SCAN+D3", "starting_structure": "a calculated one from the Materials Project"}, "values": {"longitudinal_sound_speed_of_a_polycrystal_in_km/s": 4.98, "shear_sound_speed_of_a_polycrystal_in_km/s": 2.75, "Debye_mean_of_the_sound_speeds_in_km/s": 3.05, "highest_sound_speed_in_any_direction_in_km/s": 5.2, "lowest_sound_speed_in_any_direction_in_km/s": 2.37, "acoustic_impedance_of_a_polycrystal_in_MRayl": 32.0, "Debye_temperature_from_the_elastic_constants_in_K": 340, "least_lattice_thermal_conductivity_at_300_K_by_Cahill's_model_in_W/(m_K)": 0.75, "lattice_thermal_conductivity_at_300_K_by_Slack's_formula_in_W/(m_K)": null}, "notes_on_the_results": {"notes": ["Sound, from the elastic constants by the DFT code's r²SCAN+D3: in a polycrystal 4.98 km/s lengthwise and 2.75 in shear, from a bulk modulus of 94.3 GPa, a shear modulus of 48.7 GPa and a density of 6.43 g/cm³. Its acoustic impedance is 32.0 MRayl.", "The three waves' speeds in km/s are 4.72, 3.17 and 2.53 along a; 4.95, 3.17 and 3.17 along c. Over all directions they range from 2.37 to 5.20.", "Debye temperature: 340 K, from a mean speed of 3.05 km/s, which is over the single crystal's directions and weights the slowest waves most.", "Cahill's model gives 0.75 W/(m K) at 300 K for the conductivity that its lattice would have as a glass, which is roughly the least that it could have.", "In r²SCAN+D3 it is a metal, whose electrons carry and scatter heat, so Slack's estimate is left out."]}, "run_times": {"this_calculation": ["r²SCAN+D3 relaxation in a fixed cell for the elastic constants, 4 runs (5 atoms, 16×16×16 k-mesh): from 70 s (4 steps) to 3.2 min (5 steps) on 16 vCPUs, summing to 7.6 min."]}}